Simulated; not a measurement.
{"formula": "Li4SeO5", "space_group": "C2/c", "property": "point defect", "of": {"defect": "S on O's site", "site": ["O", "8f", 0.0889, 0.1785, 0.9265]}, "method": {"name": "r²SCAN supercell at one k-point, searched from several starting structures in PBEsol, corrected for its size, and set against HSE06's band edges", "program": "VASP 6.6.1, with our DFT code for the band edges and the permittivity, and pydefect 0.10.1 for the correction"}, "notes": ["The remaining notes are on the crystal's structure and ground state.", "The gap in r²SCAN is typically 20 to 30% too narrow, by our tests."], "caution": "Some of these results are doubtful; see the notes after them.", "structure": {"cell": {"a": 8.692, "b": 5.725, "c": 7.797, "beta": 98.22}, "sites": [["Li", "8f", 0.1063, 0.1717, 0.4432], ["Li", "8f", 0.1984, 0.3354, 0.1464], ["Se", "4e", 0, 0.6714, 0.25], ["O", "4e", 0, 0.3711, 0.25], ["O", "8f", 0.0889, 0.1785, 0.9265], ["O", "8f", 0.178, 0.3288, 0.6596]], "relaxed_in": "r²SCAN", "starting_structure": "a calculated one from the Materials Project"}, "values": {"stable_charges": null, "transition_levels": null, "formation_energy_with_fermi_level_at_valence_band_top_eV": null, "formation_energy_with_fermi_level_in_mid_gap_eV": null}, "ground_state": {"method": "r²SCAN", "program": "our DFT code", "energy_above_hull_meV_per_atom": 0, "magnetic_order": "none"}, "notes_on_the_results": {"notes": ["Charges from +4 to −4 were calculated, in a supercell of 80 atoms whose images lie 9.7 Å apart. There, at one mean-value k-point, away from Γ, VASP relaxed 34 defect structures with PBEsol, and then, with r²SCAN, the best at each charge that the defect held. A relaxation stops, often at its first step in the second functional, once it is predicted to gain under 4 meV more in the first or 8 meV in the second, and that gain is counted. One that runs out of steps may have up to 50 meV left. The size correction (after Kumagai and Oba) uses a static permittivity of 5.8 to 12.8 by axis. Of three sites it is on the one that is lowest at a charge of 0, by 0.08 and 0.10 eV in PBEsol. Its other charges were started only there, and on another site its levels may differ.", "The band edges are HSE06's, by our DFT code, 4.8 eV apart. Aligned by the mean electrostatic potential, HSE06's valence-band top lies 0.88 eV below r²SCAN's, and its conduction-band bottom 0.49 eV above r²SCAN's, whose gap is 3.44 eV with the supercell's settings. Unless it is said below, a deep level stays put while those edges move, so its depth changes by that edge's shift.", "The defect's levels aren't settled, since at a charge of −4 a run didn't finish or didn't settle.", "The study goes on without counting those runs of the defect, so none of the numbers below is settled. As the Fermi level rises through the gap, the defect's charge goes from +4 to +3, then +2, then 0, then −2, then −3. (+4/+3) lies 0.62 eV above the valence-band top and 4.19 eV below the conduction-band bottom. (+3/+2) lies 1.47 eV above the valence-band top and 3.33 eV below the conduction-band bottom. (+2/0) lies 2.20 eV above the valence-band top and 2.61 eV below the conduction-band bottom. It takes more than one electron at once (negative U), and there the charge +1 lies 0.54 eV higher. (0/−2) lies 4.18 eV above the valence-band top and 0.63 eV below the conduction-band bottom. It takes more than one electron at once (negative U), and there the charge −1 lies 0.14 eV higher. (−2/−3) lies 4.27 eV above the valence-band top and 0.54 eV below the conduction-band bottom.", "At a charge of 0, it has 1 Se at 2.13 Å and 4 Li at 2.23 to 2.27 Å, where O had 1 Se at 1.71 Å and 4 Li at 2.01 to 2.10 Å, and lies 0.3 Å off the site. At a charge of +2, it has 2 O at 1.60 Å, where O had 1 Se at 1.71 Å and 4 Li at 2.01 to 2.10 Å (of which 4 Li are now 2.31 to 3.81 Å away and 1 Se is now 2.67 Å away), and lies 1.5 Å off the site, and one Li atom has moved 1.5 Å away from the defect's site. At a charge of −2, it has 1 Se at 2.13 Å and 4 Li at 2.24 to 2.29 Å, where O had 1 Se at 1.71 Å and 4 Li at 2.01 to 2.10 Å, and lies 0.4 Å off the site. At a charge of −3, with one unpaired electron and 88% of the atoms' spin on one Se and five O, it has 1 Se at 2.14 Å and 4 Li at 2.24 to 2.31 Å, where O had 1 Se at 1.71 Å and 4 Li at 2.01 to 2.10 Å, and lies 0.4 Å off the site, and one O atom has moved 0.9 Å off its site. At a charge of +3, with one unpaired electron and 66% of the atoms' spin on one S and one O, it has 2 O at 1.52 Å, where O had 1 Se at 1.71 Å and 4 Li at 2.01 to 2.10 Å (of which 4 Li are now 2.39 to 3.75 Å away and 1 Se is now 2.72 Å away), and lies 1.4 Å off the site, and one Li atom has moved 1.7 Å away from the defect's site.", "Formation energy, not settled: 7.43 eV with the Fermi level in mid-gap (0.94 eV at the valence-band top and 5.63 eV at the conduction-band bottom), under the conditions of growth that favour the defect most, with chemical potentials, counted from the elements at 0 K, of −4.81 eV for S and −1.18 eV for O, in equilibrium with solid Li₂O from the Materials Project, solid Li₂SO₄ from the Materials Project and solid Li₂SeO₃ (structure by analogy).", "At a charge of +3 the defect can capture an electron from the conduction-band bottom, which frees 3.33 eV. Its luminescence isn't settled, since its levels aren't, so these numbers are only for information. The atoms then move, by 2.9 amu^½ Å in mass-weighted distance, and give 1.28 eV to phonons, so the emission peaks at 2.06 eV. Of that relaxation, 0.33 eV is the correction for the cell's size, mostly for the ions' polarisation beyond it. The motion and its forces are only those within the cell. By the forces that set off that motion, the phonons' mean energy is 71 meV, and so the Huang–Rhys factor is 18. That makes the band 0.71 eV wide at half its height in the cold, and 0.76 eV at 300 K. The two states' parabolas cross 0.83 eV up, which is the classical barrier to capture without light. Any error in HSE06's gap passes into these energies.", "At a charge of −4 at least one starting structure didn't settle, or rearranged the whole cell, and is left out.", "No charge more positive than +4 was calculated, though it may reach one, so a level may be missing, and the formation energy too high. An electron that might trap itself beside it wasn't sought. Only the nearest neighbours are listed, so longer bonds may be left out.", "The remaining notes are on the crystal's structure and ground state.", "Learned potentials relaxed some other structures of this formula and put them higher, and DFT didn't calculate them, so one may still be lower."], "on_the_method": {"known_error": "This sort of defect wasn't checked systematically, but donors' levels deeper than 0.1 eV were 0.4 eV from measured ones on average, and anion vacancies' 0.6 eV; formation energies were 0.5 eV off for Schottky and Frenkel pairs, nearly all in halides, and a like calculation of neutral oxygen vacancies was 0.8 eV off."}}, "run_times": {"this_property": ["Our DFT code, r²SCAN single point (20 atoms, 48 k-points): 14 s on 4 vCPUs (Intel Xeon Platinum 8175M).", "Our DFT code, HSE06 single point with band energies (20 atoms, 30 k-points, bands at 2 k-points): 23 s on 16 vCPUs (AMD EPYC).", "Our DFT code, r²SCAN single point with band energies (20 atoms, 108 k-points, bands at 4 k-points): 7 s on 4 vCPUs (AMD EPYC).", "Our DFT code, r²SCAN DFPT Γ-point phonons, permittivity and Born charges with their ground state (20 atoms, 48 k-points, further k-points of its own for the field's response): 25 s on 16 vCPUs (AMD EPYC).", "pydefect, finite-size charge corrections, 44 runs: 2 to 5 s each on 4 vCPUs (AMD EPYC), summing to 1.9 min.", "Its runs, timed or not, include those on the perfect crystal, and any on an element, but not those behind its hull of competing phases."]}}